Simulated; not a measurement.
{"formula": "Eu2(C4O4)2(C2O4)·4H2O", "space_group": "P2_1/c", "property": "orbital make-up of the electronic states", "method": {"name": "r²SCAN+rVV10, with Löwdin's projections of the states", "program": "our DFT code", "known_error": "In our tests on 61 crystals, our DFT code and VASP agreed within 0.05 eV on a centre and 1 point on a share nine times in ten, but another choice of orbitals often changes a share by 10 to 60% of itself, and typically moves a centre by 0.1 eV, or by 0.3 for an early metal's d and 0.7 for a metal's p."}, "notes": ["Our DFT code projects the states on free atoms' orbitals, made orthogonal by Löwdin's method, and our own script averages over energy, so counts and shares are approximate.", "A shell's centre is the mean energy of the middle 80% of its filled states, over all its element's atoms, and its marks are the means around their 10% and 90% points. Its count includes its share of the bonds, so a formally empty shell has one too.", "Energies are from the valence-band top, and states are counted down to −12 eV. A shell may have gaps between its marks, so its centre is a mean and needn't be a level. Weight in a distant band can pull a mark far out, and the centre too.", "The shares of the highest filled and the lowest empty state are means over any states that are degenerate with them. Those within 0.3 eV can differ, since a flatter band nearby can outweigh that state.", "The rest of the states lies in shells that aren't named, such as most elements' outer s, or in no orbital, as between the atoms. Most metals' empty p shells aren't projected on, so their neighbours' counts and shares take in part of that weight.", "The d shell of Eu is wide enough to take in part of the neighbours' states, so its weight in the filled states can be too high.", "These states are calculated without spin–orbit coupling, which would split Eu 4f.", "The remaining notes are on the crystal's structure and ground state.", "r²SCAN puts Eu's filled 4f levels too high, which narrows the gap of a compound of divalent Eu or closes it, and its volume can be 5% too small. It also binds trivalent Eu too weakly, by about 0.6 eV for each Eu atom beyond its usual error, in our test against measurement.", "Beside the open 4f shell of trivalent Ce, Eu or Yb, the gap in r²SCAN+rVV10 usually opens at the 4f levels, and was 4 to 8 times too narrow in our tests on five oxides.", "r²SCAN+rVV10 can choose the wrong magnetic order, or give one to a crystal that really has none."], "caution": "Some of these results are doubtful; see the notes after them.", "values": {"filled_shells": {"Eu 5d": {"electrons_per_atom": 1.1, "centre_eV": -5.04, "lower_mark_eV": -8.3, "upper_mark_eV": -1.6}, "Eu 4f": {"electrons_per_atom": 6.3, "centre_eV": -1.03, "lower_mark_eV": -1.7, "upper_mark_eV": -0.6}, "H 1s": {"electrons_per_atom": 0.4, "centre_eV": -7.78, "lower_mark_eV": -8.8, "upper_mark_eV": -4.8}, "C 2p": {"electrons_per_atom": 2.1, "centre_eV": -6.26, "lower_mark_eV": -10.2, "upper_mark_eV": -1.5}, "O 2p": {"electrons_per_atom": 4.7, "centre_eV": -4.38, "lower_mark_eV": -8.0, "upper_mark_eV": -1.3}}, "shares_within_0.3_eV_of_the_valence_band_top_percent": {"O 2p": 61, "C 2p": 22, "Eu 4f": 12, "Eu 5d": 1, "H 1s": 1, "the rest": 3}, "shares_within_0.3_eV_of_the_conduction_band_bottom_percent": {"Eu 4f": 75, "O 2p": 18, "C 2p": 5, "Eu 5d": 1, "the rest": 1}, "shares_of_the_highest_filled_state_percent": {"O 2p": 51, "Eu 4f": 28, "C 2p": 18, "Eu 5d": 1, "the rest": 2}, "shares_of_the_lowest_empty_state_percent": {"Eu 4f": 95, "O 2p": 4, "the rest": 1}, "other_spins_edge_below_the_valence_band_top_eV": 0.08, "other_spins_edge_above_the_conduction_band_bottom_eV": 3.16, "top_and_bottom_have_opposite_spins": false}, "structure": {"cell": {"a": 9.633, "b": 9.622, "c": 9.932, "beta": 119.43}, "sites": [["Eu", "4e", 0.2327, 0.0579, 0.3681], ["H", "4e", -0.0171, 0.1292, 0.0436], ["H", "4e", 0.043, 0.7344, 0.3545], ["H", "4e", 0.1617, 0.1225, 0.8593], ["H", "4e", 0.2409, 0.1723, 0.0351], ["C", "4e", 0.0694, 0.0162, 0.5827], ["C", "4e", 0.2922, 0.6464, 0.6502], ["C", "4e", 0.3279, 0.7474, 0.0656], ["C", "4e", 0.4509, 0.6588, 0.7815], ["C", "4e", 0.4919, 0.7351, 0.2003], ["O", "4e", 0.0351, 0.0106, 0.6901], ["O", "4e", 0.0409, 0.1823, 0.1399], ["O", "4e", 0.1755, 0.5732, 0.63], ["O", "4e", 0.2022, 0.0443, 0.5971], ["O", "4e", 0.2054, 0.2018, 0.9296], ["O", "4e", 0.2486, 0.6907, 0.9371], ["O", "4e", 0.3874, 0.1642, 0.263], ["O", "4e", 0.4875, 0.1011, 0.5902]], "relaxed_in": "r²SCAN+rVV10", "starting_structure": "a measured one from the Crystallography Open Database"}, "ground_state": {"method": "r²SCAN+rVV10", "program": "our DFT code", "energy_above_hull_meV_per_atom": 170, "magnetic_order": "ferromagnetic", "kind_of_order_is_decided_in_this_method": false}, "notes_on_the_results": {"notes": ["What a shell has below the lowest energy that is counted, as in the 2s bands of N, O and F, is left out, so its count can be short. That limit may run through a band here, so the marks and centres of C 2p may depend on it.", "The remaining notes are on the crystal's structure and ground state.", "Its Eu has a moment of about 6 μB, which marks it as trivalent, or nearly so. The real trivalent ion has no moment in its ground state, since its orbital moment, which is left out here, cancels its spin. r²SCAN+rVV10 also puts its one empty majority-spin 4f level at or just above the Fermi level, which closes any real gap or makes it far too narrow.", "The magnetic order is undecided, since the lowest states are too close to rank with confidence."]}, "run_times": {"this_property": ["Our DFT code, r²SCAN+rVV10 single point with density of states (72 atoms, 48 k-points, 294-point k-mesh for the density of states, spin-polarised): 12 min on 16 vCPUs (AMD EPYC)."]}}